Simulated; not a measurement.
{"formula": "Zr2Pt2GaBi", "space_group": "I-42d", "property": "piezoelectric response", "method": {"name": "r²SCAN, from the Berry phases and stresses of strained cells, the Born charges and the vibrations at Γ, at 0 K", "program": "dft", "known_error": "In our tests of r²SCAN on three crystals like wurtzite, d₃₃ was 2 to 20% from the measured one, and a soft crystal's coefficients, or those whose electrons' and atoms' parts largely cancel, can be much further off."}, "notes": ["The coefficients are the independent ones of one domain, in Voigt's notation, with x along a and y in the plane of a and b. e is for a held strain, and d for a free crystal. Both change sign in the inverted crystal.", "The values leave out spin–orbit coupling.", "The remaining notes are on the crystal's structure and ground state.", "In an intermetallic compound, boride, carbide or silicide of a transition metal, the gap in r²SCAN can be too wide as well as too narrow.", "With spin–orbit coupling a gap in r²SCAN is usually too narrow, so it needn't be nearer the real one than the gap without."], "caution": "Some of these results are doubtful; see the notes after them.", "values": {"largest_longitudinal_e_C_per_m2": 0.07, "largest_longitudinal_d_pC_per_N": 0.5, "largest_shear_d_pC_per_N": 1.3, "size_of_hydrostatic_d_pC_per_N": 0.0, "largest_longitudinal_g_mV_m_per_N": 2.7, "largest_thickness_coupling_k2_percent": 0.0, "largest_shear_thickness_coupling_k2_percent": 0.1, "largest_clamped_film_e31f_C_per_m2": 0.09, "largest_harvesting_figure_GPa": 0.04, "e_C_per_m2": {"e14": -0.08, "e36": -0.01}, "d_pC_per_N": {"d14": -1.3, "d36": -0.2}, "elastic_constants_GPa": {"C11": 202, "C12": 105, "C13": 103, "C33": 201, "C44": 66.7, "C66": 66.6}}, "structure": {"cell": {"a": 6.359, "c": 12.672}, "sites": [["Zr", "8c", 0, 0, 0.2442], ["Pt", "8d", 0.2343, 0.25, 0.125], ["Ga", "4a", 0, 0, 0], ["Bi", "4b", 0, 0, 0.5]], "relaxed_in": "r²SCAN", "starting_structure": "a calculated one from the Open Quantum Materials Database"}, "ground_state": {"method": "r²SCAN", "program": "dft", "energy_above_hull_meV_per_atom": 0, "magnetic_order": "none"}, "notes_on_the_results": {"notes": ["The longitudinal e is largest in size along (x, y, z) = (0.58, 0.58, 0.58), at −0.07 C/m². Of that, +0.12 comes from the electrons with the atoms held, and −0.19 from the atoms' shifts, to which the vibration at 183 cm⁻¹ (68% Zr, 17% Ga and 13% Pt, by kinetic energy) gives −0.20.", "A plate's most nearly longitudinal thickness vibration has a coupling k² of under 0.1%, however the plate is cut. A shear thickness vibration's k² is up to 0.1%, with the normal along the lattice's [110]. Its motion is along (x, y, z) = (0.00, 0.00, 1.00), with an e of 0.08 C/m² in size and a stiffness at zero field of 66.7 GPa. The static permittivity along that normal is 21.8.", "In a film that its substrate holds in the plane, the transverse coefficient e₃₁,f, which is the charge on its faces for a stretch in the plane, is up to 0.09 C/m² in size, with the film's normal along (x, y, z) = (0.57, 0.57, 0.60). With that normal, e₃₁,f is +0.09 C/m² for a stretch along (x, y, z) = (−0.42, −0.42, 0.80), against +0.04 for one across that. Of the +0.09, −0.11 comes from the electrons with the atoms held, and +0.20 from the atoms' shifts, to which the vibration at 183 cm⁻¹ (68% Zr, 17% Ga and 13% Pt, by kinetic energy) gives +0.28. The harvesting figure e₃₁,f²/ε is under 0.1 GPa.", "In size, the largest longitudinal d is 0.5 pC/N, along (x, y, z) = (0.58, 0.58, 0.58). The largest voltage coefficient g of a plate with electrodes on its faces, which is d over the free crystal's permittivity, both along its normal, is 2.7 mV m/N, along (x, y, z) = (0.58, 0.58, 0.58). The largest shear coefficient of any cut is 1.3 pC/N in size, with the field along a, and the shear in the plane normal to the field. The crystal isn't polar, so an equal pressure on all sides gives no polarisation.", "No total e here reaches 0.1 C/m², and two programs' values can differ by 0.02 C/m², so e and the figures that follow from it are rough."]}, "run_times": {"this_property": ["r²SCAN DFPT Γ-point phonons, permittivity and Born charges with their ground state (12 atoms, 5×5×5 k-mesh, further k-points of its own for the field's response): 84 s on 16 vCPUs (AMD EPYC).", "r²SCAN single point with Berry-phase polarisation, 3 runs (12 atoms, 6×6×6 k-mesh): 24 to 34 s each on 4 vCPUs (AMD EPYC), summing to 91 s.", "r²SCAN single point with Berry-phase polarisation, 2 runs (12 atoms, 6×6×6 k-mesh): 13 to 20 s each on 16 vCPUs (AMD EPYC).", "Together these used 37 vCPU-minutes."]}}